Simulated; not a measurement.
{"formula": "Rb2NaErF6", "space_group": "Fm-3m", "property": "elastic stiffness", "method": {"name": "r²SCAN, from the stresses under strains of about 1% with the atoms relaxed, at 0 K", "program": "our DFT code", "known_error": "In our tests of r²SCAN on semiconductors and insulators without moments, the bulk modulus was typically 6% from the measured one (167 crystals), and the shear modulus 4%, mostly too high (57)."}, "notes": ["The constants are the independent ones, in Voigt's notation.", "The first three moduli are a polycrystal's, as Hill's means of Reuss's and Voigt's bounds, and they give the sound speeds and the Debye temperature. The hydrostatic bulk modulus is a single crystal's, in the limit of zero pressure. The minimum conductivity is Cahill's estimate of what vibrations alone would carry in the same solid fully disordered, at high temperature, and isn't the crystal's.", "An elastically stable crystal can still have unstable vibrations.", "With 4f held in the core, any softening from those electrons' order or their response to a strain is left out. In our tests on 19 such crystals of trivalent lanthanides, eight of them elements, the bulk modulus was typically 4% from the measured one.", "The remaining notes are on the crystal's structure and ground state.", "Er is calculated as trivalent, with its 4f electrons held in the core, so their moment and levels are left out. Its PAW file is pslibrary's, regenerated with an added f projector that was set by agreement with VASP.", "The gap in r²SCAN is usually too narrow, but the 4f levels that are left out, above all Pr's and Tb's, can really lie inside a wide gap, and make the real one narrower still."], "values": {"bulk_modulus_GPa": 42.2, "shear_modulus_GPa": 24.0, "young_modulus_GPa": 60.5, "poisson_ratio": 0.26, "elastically_stable": true, "elastic_constants_GPa": {"C11": 84.3, "C12": 21.1, "C44": 19.9}, "density_g_per_cm3": 4.66, "hydrostatic_bulk_modulus_GPa": 42.2, "bulk_modulus_bounds_GPa": [42.2, 42.2], "shear_modulus_bounds_GPa": [23.4, 24.6], "universal_anisotropy_index": 0.26, "bulk_over_shear_modulus": 1.76, "young_moduli_along_x_y_z_GPa": [75.9, 75.9, 75.9], "linear_compressibilities_along_x_y_z_per_TPa": [7.91, 7.91, 7.91], "longitudinal_sound_speed_km_per_s": 3.99, "transverse_sound_speed_km_per_s": 2.27, "mean_sound_speed_km_per_s": 2.52, "debye_temperature_K": 292, "minimum_lattice_thermal_conductivity_W_per_m_K": 0.72}, "structure": {"cell": {"a": 8.78}, "sites": [["Rb", "8c", 0.25, 0.25, 0.25], ["Na", "4a", 0, 0, 0], ["Er", "4b", 0.5, 0.5, 0.5], ["F", "24e", 0.2569, 0, 0]], "relaxed_in": "r²SCAN", "starting_structure": "a calculated one from the Materials Project"}, "ground_state": {"method": "r²SCAN", "program": "our DFT code", "energy_above_hull_meV_per_atom": 0, "magnetic_order_without_4f_moments": "none"}, "run_times": {"this_property": ["Our DFT code, r²SCAN relaxation in a fixed cell for the elastic constants, 2 runs (10 atoms, 5×5×5 k-mesh, 3 steps): 20 s each on 4 vCPUs (AMD EPYC)."]}}